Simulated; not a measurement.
{"material": "Ir(001) on TaN(10−11) (ε-TaN structure)", "family": "metal films on ceramics with which they would react", "design": {"metal": "Ir(001)", "substrate": "epsilon-TaN(10-11)"}, "interface": "Ir(001) on TaN(10−11) (ε-TaN structure)", "metal_structure": "fcc", "model": "A clean film on a clean face, at 0 K. It is strained to a common cell with at least six of its atoms to a layer, and never to a smaller one or a multiple of that, even where the two lattices match, so it usually meets the face at many different sites. The work of adhesion is the work to part them, or twice the metal's surface energy if that is less. The contact angle follows from it by the Young–Dupré equation.", "method": "r²SCAN+rVV10 with PAW at 450 eV, in the DFT code. The learned potential PET-MAD searched for the face's reconstruction and the film's placing, and DFT relaxed the lowest that it found, with the ceramic's lower half held and the film's outer layers rigid. There is no dipole correction. Each material's crystal and surface energy, and an insulator's band edges, were calculated once beforehand, and aren't among this design's timed runs.", "check_against_measurements": {"summary": "This method failed its check. On 45 pairs that would react, changes in the work of adhesion were 1.3 J/m² from those of liquid drops, mostly read at second hand, where 0.45 was allowed and predicting none gives 0.94. Under half of the large changes had the right sign. The drops' works were divided by 0.78, for temperature. A real drop lies on the products of its reaction, while this film lies on the unreacted crystal. The angle was not scored, and the height and any barrier are unchecked.", "properties": {}}, "work_of_adhesion_J_per_m2": 4.42, "work_to_part_J_per_m2": 4.42, "work_to_part_before_sides_relax_J_per_m2": 5.29, "work_to_part_by_PET_MAD_J_per_m2": 3.4, "given_back_as_sides_relax_J_per_m2": {"film": 0.35, "ceramic": 0.51}, "contact_angle_degrees": 76, "metal_surface_energy_J_per_m2": 3.55, "ceramic_surface_energy_mean_of_both_faces_J_per_m2": 2.94, "first_layer_above_highest_ceramic_atom_angstrom": 1.53, "first_layer_to_nearest_ceramic_atom": {"Ir–N": {"least_angstrom": 2.01, "mean_angstrom": 2.63, "film_atoms": 15, "film_atoms_near_the_least": 6, "near_means_within_angstrom": 0.35}, "Ir–Ta": {"least_angstrom": 2.46, "mean_angstrom": 2.71, "film_atoms": 15, "film_atoms_near_the_least": 12, "near_means_within_angstrom": 0.35}}, "in_the_top_angstrom_of_a_cell_of_the_bare_face": "2 N and 2 Ta", "area_angstrom2": 111.1, "film_principal_strains": [0.0464, -0.0375], "angle_as_laid_between_film_shortest_in_plane_bond_and_face_shortest_repeat_degrees": 22.4, "k_mesh": [3, 2, 1], "crystals": ["TaN is indexed in P-62m, with a = 5.189 Å, c = 2.904 Å, as DFT relaxed it. It started from the Crystallography Open Database's entry 2106407, which PET-MAD relaxed first."], "structure_relaxed_by_PET_MAD": {"cell_angstrom": [[-8.21, 4.669, 0.0], [-7.365, -9.338, 0.0], [0.0, 0.0, 27.534]], "elements": ["N", "N", "N", "N", "Ta", "Ta", "Ta", "Ta", "Ta", "Ta", "Ta", "Ta", "N", "N", "N", "N", "Ta", "Ta", "Ta", "Ta", "N", "N", "N", "N", "N", "N", "N", "N", "Ta", "Ta", "Ta", "Ta", "Ta", "Ta", "Ta", "Ta", "N", "N", "N", "N", "Ta", "Ta", "Ta", "Ta", "N", "N", "N", "N", "N", "N", "N", "N", "Ta", "Ta", "Ta", "Ta", "Ta", "Ta", "Ta", "Ta", "N", "N", "N", "N", "Ta", "Ta", "Ta", "Ta", "N", "N", "N", "N", "N", "N", "N", "N", "Ta", "Ta", "Ta", "Ta", "Ta", "Ta", "Ta", "Ta", "N", "N", "N", "N", "Ta", "Ta", "Ta", "Ta", "N", "N", "N", "N", "Ir", "Ir", "Ir", "Ir", "Ir", "Ir", "Ir", "Ir", "Ir", "Ir", "Ir", "Ir", "Ir", "Ir", "Ir", "Ir", "Ir", "Ir", "Ir", "Ir", "Ir", "Ir", "Ir", "Ir", "Ir", "Ir", "Ir", "Ir", "Ir", "Ir", "Ir", "Ir", "Ir", "Ir", "Ir", "Ir", "Ir", "Ir", "Ir", "Ir", "Ir", "Ir", "Ir", "Ir", "Ir", "Ir", "Ir", "Ir", "Ir", "Ir", "Ir", "Ir", "Ir", "Ir", "Ir", "Ir", "Ir", "Ir", "Ir", "Ir"], "positions_angstrom": [[-9.774, -2.95, 5.5], [-7.51, -7.619, 5.5], [-6.091, 1.719, 5.5], [-3.827, -2.95, 5.5], [-5.712, -2.812, 6.058], [-11.659, -2.812, 6.058], [-9.395, -7.481, 6.058], [-7.976, 1.857, 6.058], [-8.869, -1.421, 6.386], [-6.605, -6.09, 6.386], [-12.552, -6.09, 6.386], [-2.923, -1.421, 6.386], [-7.35, -4.224, 6.328], [-13.296, -4.224, 6.328], [-3.667, 0.445, 6.328], [-9.614, 0.445, 6.328], [-9.414, -4.6, 6.712], [-15.36, -4.6, 6.712], [-5.731, 0.069, 6.712], [-11.678, 0.069, 6.712], [-7.045, -1.648, 7.314], [-12.992, -1.648, 7.314], [-10.728, -6.317, 7.314], [-9.309, 3.021, 7.314], [-5.132, -3.621, 7.854], [-11.078, -3.621, 7.854], [-8.814, -8.29, 7.854], [-7.396, 1.048, 7.854], [-7.23, -3.505, 8.384], [-13.176, -3.505, 8.384], [-3.547, 1.164, 8.384], [-9.494, 1.164, 8.384], [-10.199, -2.048, 8.793], [-7.935, -6.717, 8.793], [-6.516, 2.621, 8.793], [-4.252, -2.048, 8.793], [-11.096, -0.227, 8.791], [-8.832, -4.896, 8.791], [-14.778, -4.896, 8.791], [-5.149, -0.227, 8.791], [-7.224, -0.623, 9.193], [-4.96, -5.292, 9.193], [-10.907, -5.292, 9.193], [-1.278, -0.623, 9.193], [-8.424, -2.334, 9.752], [-6.16, -7.003, 9.752], [-4.741, 2.336, 9.752], [-2.477, -2.334, 9.752], [-6.548, -4.279, 10.282], [-12.492, -4.28, 10.296], [-2.867, 0.38, 10.3], [-8.82, 0.386, 10.303], [-8.649, -4.186, 10.833], [-14.579, -4.186, 10.874], [-4.966, 0.481, 10.856], [-10.916, 0.482, 10.876], [-5.666, -2.746, 11.261], [-11.614, -2.733, 11.237], [-9.326, -7.439, 11.265], [-7.923, 1.928, 11.263], [-6.555, -0.938, 11.253], [-12.49, -0.93, 11.264], [-10.207, -5.632, 11.212], [-8.797, 3.741, 11.288], [-8.677, -1.301, 11.647], [-6.389, -5.959, 11.615], [-12.32, -5.985, 11.6], [-2.697, -1.306, 11.655], [-9.881, -3.05, 12.187], [-7.574, -7.689, 12.231], [-6.162, 1.675, 12.183], [-3.911, -3.022, 12.212], [-10.248, -0.259, 12.865], [-7.954, -4.924, 12.726], [-13.851, -4.883, 12.812], [-4.29, -0.238, 12.786], [-6.449, -0.234, 13.313], [-4.19, -4.908, 13.363], [-10.082, -4.965, 13.273], [-0.428, -0.212, 13.394], [-7.137, -3.358, 13.849], [-13.173, -3.3, 14.11], [-3.351, 1.229, 13.928], [-9.311, 1.308, 13.87], [-8.021, -1.612, 13.589], [-5.757, -6.216, 13.565], [-11.58, -6.357, 13.51], [-2.023, -1.631, 13.596], [-10.129, -2.05, 14.117], [-7.761, -6.582, 14.097], [-6.201, 2.771, 14.124], [-4.182, -1.94, 14.095], [-5.226, -3.646, 14.656], [-11.242, -3.796, 14.436], [-8.857, -8.349, 14.727], [-7.389, 1.131, 14.508], [-11.624, -7.374, 16.356], [-14.256, -7.746, 16.392], [-16.864, -7.998, 16.423], [-8.987, -4.267, 15.712], [-11.698, -4.53, 16.276], [-14.381, -4.886, 16.002], [-16.963, -5.214, 16.261], [-11.404, -10.008, 16.244], [-14.022, -10.528, 16.317], [-9.296, -1.468, 16.416], [-11.956, -1.71, 16.231], [-14.561, -2.146, 16.359], [-9.008, -6.964, 16.343], [-12.05, 0.971, 16.204], [-6.536, -3.971, 16.341], [-10.194, -8.606, 18.251], [-12.836, -8.915, 18.233], [-15.45, -9.279, 18.259], [-7.787, -5.441, 18.161], [-10.395, -5.826, 18.205], [-13.024, -6.051, 18.154], [-15.622, -6.418, 18.207], [-18.264, -6.672, 18.161], [-5.272, -2.403, 18.186], [-7.897, -2.713, 18.219], [-10.52, -3.029, 18.181], [-13.132, -3.35, 18.191], [-15.778, -3.641, 18.202], [-10.733, -0.196, 18.214], [-13.339, -0.558, 18.226], [-11.6, -7.368, 20.117], [-14.224, -7.679, 20.117], [-16.848, -7.991, 20.117], [-9.145, -4.255, 20.117], [-11.769, -4.567, 20.117], [-14.394, -4.878, 20.117], [-17.018, -5.189, 20.117], [-11.431, -10.17, 20.117], [-14.055, -10.481, 20.117], [-9.314, -1.454, 20.117], [-11.938, -1.765, 20.117], [-14.563, -2.076, 20.117], [-8.976, -7.057, 20.117], [-12.108, 1.036, 20.117], [-6.521, -3.944, 20.117], [-10.204, -8.613, 22.034], [-12.828, -8.924, 22.034], [-15.452, -9.236, 22.034], [-7.749, -5.5, 22.034], [-10.373, -5.812, 22.034], [-12.997, -6.123, 22.034], [-15.621, -6.434, 22.034], [-18.245, -6.746, 22.034], [-5.294, -2.388, 22.034], [-7.918, -2.699, 22.034], [-10.542, -3.01, 22.034], [-13.166, -3.322, 22.034], [-15.79, -3.633, 22.034], [-10.711, -0.209, 22.034], [-13.335, -0.52, 22.034]]}, "structure_relaxed_by_DFT": {"cell_angstrom": [[-8.21, 4.669, 0.0], [-7.365, -9.338, 0.0], [0.0, 0.0, 27.534]], "elements": ["N", "N", "N", "N", "Ta", "Ta", "Ta", "Ta", "Ta", "Ta", "Ta", "Ta", "N", "N", "N", "N", "Ta", "Ta", "Ta", "Ta", "N", "N", "N", "N", "N", "N", "N", "N", "Ta", "Ta", "Ta", "Ta", "Ta", "Ta", "Ta", "Ta", "N", "N", "N", "N", "Ta", "Ta", "Ta", "Ta", "N", "N", "N", "N", "N", "N", "N", "N", "Ta", "Ta", "Ta", "Ta", "Ta", "Ta", "Ta", "Ta", "N", "N", "N", "N", "Ta", "Ta", "Ta", "Ta", "N", "N", "N", "N", "N", "N", "N", "N", "Ta", "Ta", "Ta", "Ta", "Ta", "Ta", "Ta", "Ta", "N", "N", "N", "N", "Ta", "Ta", "Ta", "Ta", "N", "N", "N", "N", "Ir", "Ir", "Ir", "Ir", "Ir", "Ir", "Ir", "Ir", "Ir", "Ir", "Ir", "Ir", "Ir", "Ir", "Ir", "Ir", "Ir", "Ir", "Ir", "Ir", "Ir", "Ir", "Ir", "Ir", "Ir", "Ir", "Ir", "Ir", "Ir", "Ir", "Ir", "Ir", "Ir", "Ir", "Ir", "Ir", "Ir", "Ir", "Ir", "Ir", "Ir", "Ir", "Ir", "Ir", "Ir", "Ir", "Ir", "Ir", "Ir", "Ir", "Ir", "Ir", "Ir", "Ir", "Ir", "Ir", "Ir", "Ir", "Ir", "Ir"], "positions_angstrom": [[-9.774, -2.95, 5.5], [-7.51, -7.619, 5.5], [-6.091, 1.719, 5.5], [-3.827, -2.95, 5.5], [-5.712, -2.812, 6.058], [-11.659, -2.812, 6.058], [-9.395, -7.481, 6.058], [-7.976, 1.857, 6.058], [-8.869, -1.421, 6.386], [-6.605, -6.09, 6.386], [-12.552, -6.09, 6.386], [-2.923, -1.421, 6.386], [-7.35, -4.224, 6.328], [-13.296, -4.224, 6.328], [-3.667, 0.445, 6.328], [-9.614, 0.445, 6.328], [-9.414, -4.6, 6.712], [-15.36, -4.6, 6.712], [-5.731, 0.069, 6.712], [-11.678, 0.069, 6.712], [-7.045, -1.648, 7.314], [-12.992, -1.648, 7.314], [-10.728, -6.317, 7.314], [-9.309, 3.021, 7.314], [-5.132, -3.621, 7.854], [-11.078, -3.621, 7.854], [-8.814, -8.29, 7.854], [-7.396, 1.048, 7.854], [-7.23, -3.505, 8.384], [-13.176, -3.505, 8.384], [-3.547, 1.164, 8.384], [-9.494, 1.164, 8.384], [-10.199, -2.048, 8.793], [-7.935, -6.717, 8.793], [-6.516, 2.621, 8.793], [-4.252, -2.048, 8.793], [-11.096, -0.227, 8.791], [-8.832, -4.896, 8.791], [-14.778, -4.896, 8.791], [-5.149, -0.227, 8.791], [-7.224, -0.623, 9.193], [-4.96, -5.292, 9.193], [-10.907, -5.292, 9.193], [-1.278, -0.623, 9.193], [-8.424, -2.334, 9.752], [-6.16, -7.003, 9.752], [-4.741, 2.336, 9.752], [-2.477, -2.334, 9.752], [-6.552, -4.291, 10.27], [-12.504, -4.296, 10.276], [-2.871, 0.371, 10.289], [-8.82, 0.381, 10.286], [-8.639, -4.191, 10.825], [-14.587, -4.19, 10.854], [-4.962, 0.482, 10.844], [-10.918, 0.478, 10.86], [-5.668, -2.742, 11.237], [-11.624, -2.744, 11.232], [-9.329, -7.437, 11.254], [-7.921, 1.929, 11.246], [-6.57, -0.922, 11.229], [-12.506, -0.92, 11.229], [-10.224, -5.617, 11.197], [-8.824, 3.746, 11.256], [-8.677, -1.309, 11.63], [-6.387, -5.968, 11.604], [-12.323, -5.975, 11.6], [-2.709, -1.313, 11.647], [-9.85, -3.05, 12.166], [-7.566, -7.702, 12.223], [-6.145, 1.662, 12.17], [-3.903, -3.038, 12.198], [-10.255, -0.282, 12.817], [-7.949, -4.939, 12.708], [-13.904, -4.933, 12.743], [-4.303, -0.251, 12.766], [-6.466, -0.238, 13.291], [-4.202, -4.921, 13.334], [-10.102, -4.934, 13.259], [-0.459, -0.236, 13.372], [-7.12, -3.345, 13.769], [-13.11, -3.361, 13.867], [-3.335, 1.262, 13.84], [-9.305, 1.29, 13.792], [-8.019, -1.6, 13.55], [-5.742, -6.23, 13.537], [-11.606, -6.305, 13.504], [-2.037, -1.639, 13.574], [-10.115, -2.041, 14.075], [-7.747, -6.571, 14.072], [-6.214, 2.776, 14.11], [-4.189, -1.929, 14.076], [-5.245, -3.66, 14.574], [-11.239, -3.732, 14.405], [-8.864, -8.339, 14.664], [-7.38, 1.131, 14.452], [-11.65, -7.426, 16.259], [-14.264, -7.766, 16.352], [-16.846, -8.002, 16.381], [-9.026, -4.237, 15.717], [-11.723, -4.573, 16.198], [-14.394, -4.841, 15.941], [-16.976, -5.249, 16.187], [-11.415, -10.079, 16.227], [-14.033, -10.504, 16.226], [-9.308, -1.445, 16.349], [-11.953, -1.727, 16.172], [-14.57, -2.102, 16.313], [-9.035, -6.948, 16.251], [-12.011, 0.923, 16.069], [-6.546, -3.999, 16.25], [-10.197, -8.625, 18.149], [-12.846, -8.941, 18.147], [-15.449, -9.301, 18.182], [-7.786, -5.448, 18.077], [-10.412, -5.84, 18.128], [-13.022, -6.06, 18.079], [-15.627, -6.394, 18.122], [-18.251, -6.684, 18.101], [-5.263, -2.413, 18.082], [-7.889, -2.706, 18.116], [-10.526, -3.05, 18.087], [-13.142, -3.379, 18.086], [-15.788, -3.639, 18.1], [-10.744, -0.199, 18.124], [-13.339, -0.555, 18.137], [-11.604, -7.378, 20.032], [-14.228, -7.689, 20.032], [-16.852, -8.0, 20.032], [-9.149, -4.265, 20.032], [-11.773, -4.576, 20.032], [-14.397, -4.887, 20.032], [-17.021, -5.199, 20.032], [-11.435, -10.179, 20.032], [-14.059, -10.49, 20.032], [-9.318, -1.463, 20.032], [-11.942, -1.775, 20.032], [-14.566, -2.086, 20.032], [-8.98, -7.066, 20.032], [-12.111, 1.027, 20.032], [-6.525, -3.954, 20.032], [-10.207, -8.623, 21.949], [-12.831, -8.934, 21.949], [-15.456, -9.245, 21.949], [-7.752, -5.51, 21.949], [-10.376, -5.821, 21.949], [-13.0, -6.132, 21.949], [-15.625, -6.444, 21.949], [-18.249, -6.755, 21.949], [-5.297, -2.397, 21.949], [-7.921, -2.708, 21.949], [-10.546, -3.02, 21.949], [-13.17, -3.331, 21.949], [-15.794, -3.642, 21.949], [-10.715, -0.218, 21.949], [-13.339, -0.53, 21.949]]}, "notes_on_the_results": {"warnings": ["By PET-MAD's energies of known phases, these two would react, by 0.18 eV an atom. This is their contact before any new phase has grown."]}, "run_times": ["search of a film's placings with PET-MAD (156 atoms): 99 s on 16 vCPUs (AMD EPYC).", "r²SCAN+rVV10 relaxation of a slab, 5 runs (60 to 156 atoms): 50 to 788 s each on 16 vCPUs (AMD EPYC, Intel Xeon)."]}